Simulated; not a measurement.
{"formula": "Co3Al2Si3O12", "space_group": "Ia-3d", "property": "relaxed structure and ground state", "method": {"name": "PBE+U (U = 3.32 eV on Co)", "program": "dft", "in_general": "The crystal is relaxed with density functional theory in a plane-wave PAW code, using PBE+U, with spin. That is PBE, a GGA functional, with Dudarev's U of 2.4 eV on V, 2.8 eV on Cr, 3.9 eV on Mn, 3.5 eV on Fe, 3.32 eV on Co, 6.2 eV on Ni, 4.38 eV on Mo and 6.2 eV on W. DFT starts from a learned potential's guess (PET-MAD or PET-OMat) where that lies near the starting structure, and from the starting structure too where the guess goes far. A few collinear magnetic orders are tried wherever a moment survives, and the relaxation keeps the starting symmetry unless such an order, or an order of the orbitals, lowers it. All this is at 0 K, for perfectly ordered crystals, without zero-point energy, spin–orbit coupling or long-range dispersion forces. Each U acts on the metal's d orbitals, made orthogonal to its neighbours' orbitals. The values are those that Wang et al. use (2021, Sci. Rep. 11, 15496), but we refitted V's, Cr's and Fe's to measured enthalpies, since theirs act on other orbitals and are too strong on these. With a U the d electrons can settle in several states. So where a magnetic ion's electrons have a choice of orbitals, or a magnet has little or no gap, the DFT code searches for the lowest state within the cell. Where its orbitals have less symmetry than the crystal, the atoms are free to follow.", "caveats": ["The reference energies of O₂, F₂, Cl₂ and each metal with a U, and most values of U, were fitted to measured formation enthalpies, which may have included this crystal's."]}, "caution": "Some of these results are doubtful; see the notes after them.", "values": {"volume_Å3_per_atom": 9.72, "density_g_per_cm3": 4.33, "formation_energy_eV_per_atom": -2.576, "band_gap_eV": 3.16, "least_direct_gap_eV": 3.16, "magnetic_order": "antiferromagnetic", "net_spin_moment_μB_per_formula_unit": 0.0, "largest_atomic_spin_moment_μB": 2.65}, "structure": {"cell": {"a": 11.585}, "sites": [["Co", "24c", 0.125, 0, 0.25], ["Al", "16a", 0, 0, 0], ["Si", "24d", 0.375, 0, 0.25], ["O", "96h", 0.0337, 0.0508, 0.6529]], "relaxed_in": "PBE+U (U = 3.32 eV on Co)", "starting_structure": "a measured one from the Crystallography Open Database", "before_relaxation": {"space_group": "Ia-3d", "cell": {"a": 11.46}, "sites": [["Co", "24c", 0.125, 0, 0.25], ["Al", "16a", 0, 0, 0], ["Si", "24d", 0.375, 0, 0.25], ["O", "96h", 0.0336, 0.0512, 0.6529]]}}, "measured": ["Measured at an unlisted temperature: a = 11.460 Å (Ross et al., American Mineralogist 81, 61, 1996; COD 9001715). The relaxed volume is 3.3% larger. In the measured cell, the relaxed fractional coordinates put every atom within 0.01 Å of its measured place."], "notes_on_the_results": {"notes": ["Relaxed Co₃Al₂Si₃O₁₂: space group Ia-3d, 80 atoms in the primitive cell, 9.72 Å³ per atom, 4.33 g/cm³", "Neighbours: Co has 8 O (4 at 2.23 and 4 at 2.36 Å). Al has 6 O at 1.91 Å [AlO₆ octahedron]. Si has 4 O at 1.65 Å [SiO₄ tetrahedron, angles 100 to 114°]. O has 1 Si at 1.65 Å, 1 Al at 1.91 Å (Si–O–Al 131°) and 2 Co at 2.23 and 2.36 Å. The shortest Co–Si distance is 2.90 Å, Co–Al 3.24 Å, Al–Si 3.24 Å, Co–Co 3.55 Å and Si–Si 3.55 Å.", "Formation energy: −2.576 eV per atom, from Co's fitted energy, fcc Al (space group Fm-3m), Si (space group Fd-3m) and O₂'s fitted energy.", "Magnetism: antiferromagnetic, with no net moment. Spins are parallel out to 3.55 Å, and opposed in all of the Co–Co pairs at 5.42 Å and in all at 5.79 Å. The moments within atomic spheres, whose radii are about 0.4 of each atom's shortest bond and so grow with it, are Co ±2.65, O ±0.04 μB.", "This is the lowest state found from 22 collinear starts. On the structure relaxed from parallel spins, rougher runs with fewer k-points give the states these energies in meV per Co, by the share of Co–Co pairs that are opposed: this order (none at 3.55 Å, all at 5.42 Å and all at 5.79 Å), −2.1; half at 3.55 Å, half at 5.42 Å and none at 5.79 Å, −1.2; 1/3 at 3.55 Å, 2/3 at 5.42 Å and all at 5.79 Å, −0.9; 2/3 at 3.55 Å, 1/3 at 5.42 Å and 2/3 at 5.79 Å, −0.9; parallel, 0. With the full k-points, and relaxed only where that promised a gain, this state lies 2.1 meV per Co below parallel spins. Relaxing this order promised next to no gain, so its structure is the one to which the parallel start relaxed. The list leaves out further states, from −0.9 up.", "Occupations of the d shells' natural orbitals, out of 1 for each spin, with U = 3.32 eV on Co: Co, majority 1.00 × 5 and minority 1.00 × 2, 0.12, 0.09, 0.07.", "These electrons may settle in several states, and this is the lowest that a search found in this cell.", "Band gap (PBE+U): 3.16 eV, direct, at H."]}, "run_times": {"this_calculation": ["The learned potential PET-OMat, first guess at the structure, which DFT may not use (80 atoms): 12 s on 4 vCPUs (Intel Xeon).", "PBE+U single point, 13 runs (spin-polarised): from 13 s (80 atoms, 2×2×2 k-mesh, light settings) to 2.3 min (80 atoms, 4×4×4 k-mesh) on 16 vCPUs, summing to 7.8 min.", "PBE+U single point, 17 runs (80 atoms, 2×2×2 k-mesh, light settings): from 17 s to 53 s (both of those: spin-polarised) on 4 vCPUs (Intel Xeon), summing to 12 min.", "PBE+U search for the lowest filling of the orbitals (80 atoms, 2×2×2 k-mesh, spin-polarised, light settings): 73 s on 16 vCPUs (AMD EPYC).", "PBE+U search for the lowest filling of the orbitals (80 atoms, 2×2×2 k-mesh, spin-polarised, light settings): 39 s on 4 vCPUs (Intel Xeon).", "PBE+U relaxation (80 atoms, 3×3×3 k-mesh, spin-polarised, 6 steps): 21 s on 16 vCPUs (AMD EPYC).", "PBE+U single point with band energies, 2 runs (80 atoms, 4×4×4 k-mesh, spin-polarised): 42 s (bands at 8 k-points) and 67 s (bands at 11 k-points) on 16 vCPUs (AMD EPYC).", "Together these used 3.9 vCPU-hours."]}}